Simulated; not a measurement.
{"step": "HCOOH* → COOH* + H*", "covered_by": "hfac*, 3 in the cell, or 1.9 a nm²", "abbreviations": {"hfac": "hexafluoroacetylacetonate, C5HO2F6"}, "face": "Ir(111)", "about": "Part of a network of reactions for the thermal atomic layer deposition of Ir on itself. The slab was cut from the crystal at rev-vdW-DF2's lattice (a = 3.859 Å), and is 11.1 Å thick, with its lowest 67% of atoms held. In rev-vdW-DF2's tests of this slab with Cl, CO and an adatom, a finer k-mesh than the energies' moved an energy of adsorption by up to 0.02 eV (1.0%), a wider cell (where the site was the same) by 0.05 eV (2.3%), and more held layers by 0.06 eV (2.9%), where the percentages are of those energies' mean size.", "method": "Plane-wave PAW DFT in our DFT code. rev-vdW-DF2 made the structures and vibrations, from starts that learned potentials proposed, and r²SCAN+rVV10, optB88-vdW and RPBE are single points on those structures. optB88-vdW is close kin to rev-vdW-DF2, so their agreement shows little. RPBE has no dispersion, so it binds large fragments too weakly, to the slab and to each other. A star marks what is adsorbed. Energies are electronic, with no zero-point energy unless they say so. PET-MAD ran with D3 dispersion. The slab is Ir150, with its lowest 100 atoms held, in a cell of 1.61 nm² by 30 Å, with a dipole correction. Its k-mesh is 2×2 shifted for structures and 3×3 shifted for energies, which are extrapolated from a Gaussian smearing of 0.2 eV. Each energy had a search for lower electronic states. rev-vdW-DF2's also tested for a magnet, and the other methods have spin only where it found one. In a bond or a structure the slab's atoms are marked (s) and the layer's (l), and z is from the slab's highest atom under the layer alone. Atoms count as bonded within 1.22 times the sum of their covalent radii plus 0.1 Å, and hollows of different stacking aren't told apart. Wavenumbers are with the slab held still, so by the reduced mass the stretch of a bond to one of its atoms is too low, by up to about half where that atom is much the lighter. The layer is held still too, so the stretch of a heavy atom's bond to one of its light atoms can be several times too low. The layer's copies are spectators, and whatever the equation names is added to them. Every structure has that same count, which stay whole on the slab but are arranged anew, and its energy is taken against the layer alone, as its own search arranged it, which needn't be the lowest way. What is added can squeeze the spectators into the rest of a small cell, which can cost more than on a wide face at this coverage. Only a metal atom that is added, bare or in a complex, may bond to spectators, and not if one of its ligands is their like. Any other bond to one counts as another species, and so as another step. Whether such a layer would form, or last at a process's temperature, isn't tested here. Each reactant and product is at its lowest found, in a cell of its own with the whole layer.", "the_layer_alone_in_rev-vdW-DF2": {"copies_by_their_bonds": {"C to 1 Ir (×2); O to 1 Ir (×2)": 3}}, "search": "The learned potential PET-MAD began 18 scans and 40 guesses with the bonds half made, tried tops in 64 further arrangements of the spectators, and refined the lowest. DFT tried 3 of its lowest paths, and a lower one may exist. Moves between sites, of the spectators too, are taken to be faster than the step.", "known_errors": ["Against 15 barriers of small molecules on Ru, Rh, Ir and NiAl, derived from measurements (three are those of functionals that match molecular beams, one of them RPBE), the mean absolute error was 0.41 eV (46% of the mean size) in rev-vdW-DF2, 0.50 (55%) in r²SCAN+rVV10, 0.35 (39%) in optB88-vdW and 0.16 (18%) in RPBE. On average rev-vdW-DF2 put the 7 from the gas 0.56 eV (77%) too low, the 5 splittings on the surface 0.29 eV (31%) too low and the 3 recombinations 0.28 eV (22%) too high. In rev-vdW-DF2, 29 differences between them of over 0.2 eV (0.87 on average) were 58% off, and 86% had the right sign. So rev-vdW-DF2 missed our pass mark (0.2 eV and 25%, with differences under 50% off and 85% right in sign). RPBE met it. Trends between faces are barely tested. No measured case had a halogen, a precursor or a large ligand, or was on Mo or a silicide.", "That check is of clean faces. Among spectators only two values were checked, water's binding among O on Ru and CO's barrier to burning among O on Rh (with 0.44 of a layer, against the measured 0.5), and the mean absolute error was 0.18 eV (20% of the mean size) in rev-vdW-DF2, 0.33 (37%) in r²SCAN+rVV10, 0.18 (21%) in optB88-vdW and 0.27 (30%) in RPBE. These are too few for a pass.", "A lower arrangement may exist. A fragment that is no step's reactant has seldom had such a start.", "Of 161 random states and tops on covered faces, a search twice as long from another seed found one lower by over 0.1 eV for 29 (18%), by 1.12 eV at most, and only a higher one for 25. It found one for 1 of the 2 that had none.", "In 14 random cases with no spin in the narrower cells, VASP's r²SCAN+rVV10 gave the saddles' heights over their two ends within 0.008 eV of this program's on average (1.0% of their mean size), and 0.04 eV at worst."], "outcome": "The top is a saddle that was converged on DFT's forces, with a negative curvature along its mode. DFT relaxations from its two sides gave the structures before and after it. Those could stop at 0.05 eV/Å, so either may be a shelf and no true minimum.", "top_above_the_reactants_eV": {"covered": {"rev-vdW-DF2": 0.69, "r²SCAN+rVV10": 0.65, "optB88-vdW": 0.78, "RPBE": 0.91, "range": "0.26 eV, 34% of their mean size (0.13 eV without RPBE)"}, "clean": {"rev-vdW-DF2": 0.65, "r²SCAN+rVV10": 0.65, "optB88-vdW": 0.7, "RPBE": 0.82}}, "top_above_the_free_molecule_eV": {"covered": {"rev-vdW-DF2": -0.06, "r²SCAN+rVV10": -0.35, "optB88-vdW": -0.07, "RPBE": 1.04, "range": "1.39 eV, 366% of their mean size (0.29 eV without RPBE)", "signs": "differ, but only by RPBE's"}, "clean": {"rev-vdW-DF2": -0.09, "r²SCAN+rVV10": -0.31, "optB88-vdW": -0.05, "RPBE": 0.76}}, "top_above_the_products_eV": {"covered": {"rev-vdW-DF2": 1.22, "r²SCAN+rVV10": 1.42, "optB88-vdW": 1.19, "RPBE": 0.87, "range": "0.55 eV, 47% of their mean size (0.23 eV without RPBE)"}, "clean": {"rev-vdW-DF2": 1.35, "r²SCAN+rVV10": 1.52, "optB88-vdW": 1.34, "RPBE": 1.37}}, "reaction_energy_eV": {"covered": {"rev-vdW-DF2": -0.53, "r²SCAN+rVV10": -0.77, "optB88-vdW": -0.41, "RPBE": 0.04, "range": "0.81 eV, 185% of their mean size (0.36 eV without RPBE)", "signs": "differ, but only by RPBE's"}, "clean": {"rev-vdW-DF2": -0.7, "r²SCAN+rVV10": -0.87, "optB88-vdW": -0.64, "RPBE": -0.56}}, "rise_of_the_top_from_the_clean_face_eV": {"rev-vdW-DF2": 0.03, "r²SCAN+rVV10": -0.04, "optB88-vdW": -0.02, "RPBE": 0.28, "range": "0.32 eV, of values near zero (0.07 eV without RPBE)", "signs": "differ, but only by RPBE's"}, "rates": {"about": "By transition-state theory, at kT/h over the highest in free energy of the top and the two sides, with no tunnelling, diffusion or count of equivalent paths. Where two fragments meet, a constant is per site, and is to be multiplied by both coverages. The adsorbate's atoms vibrate harmonically on a rigid slab, with imaginary modes and those under 50 cm⁻¹ raised to that, which understates the entropy of what is loosely bound. They leave out the layer's own vibrations and the entropy of its arrangements.", "°C": [200, 300, 400], "forward": {"rev-vdW-DF2_zero_point_change_to_the_top_eV": -0.08, "rev-vdW-DF2_prefactor_over_the_top_at_300_°C_per_s": "1.1e+12", "log10_rate_constant_per_s": {"rev-vdW-DF2": [5.5, 6.7, 7.5], "r²SCAN+rVV10": [5.9, 7.0, 7.7], "optB88-vdW": [4.5, 5.9, 6.8], "RPBE": [3.1, 4.7, 5.8], "range": [2.8, 2.3, 1.9], "range_without_RPBE": [1.4, 1.1, 0.9]}}, "backward": {"rev-vdW-DF2_zero_point_change_to_the_top_eV": 0.01, "rev-vdW-DF2_prefactor_over_the_top_at_300_°C_per_s": "1.2e+13", "log10_rate_constant_per_s": {"rev-vdW-DF2": [0.0, 2.3, 3.9], "r²SCAN+rVV10": [-2.2, 0.5, 2.4], "optB88-vdW": [0.3, 2.6, 4.2], "RPBE": [3.6, 5.3, 6.5], "range": [5.8, 4.8, 4.1], "range_without_RPBE": [2.5, 2.1, 1.8]}}, "from_the_gas": {"about": "Of an ideal gas that is trapped at every collision, and then either leaves or takes this step, on 15 sites a nm². It assumes a free way to where the path begins, which may be a ready hole in the layer, so the real chance may be orders of magnitude lower.", "collisions_per_site_and_s_at_10_Pa": [12000.0, 11000.0, 10000.0], "log10_chance_per_collision_if_the_way_in_is_free": {"rev-vdW-DF2": [-3.7, -3.8, -3.8], "r²SCAN+rVV10": [-0.7, -1.2, -1.6], "optB88-vdW": [-3.6, -3.7, -3.7], "RPBE": [-15.4, -13.4, -12.0], "range": [14.7, 12.2, 10.4], "range_without_RPBE": [3.0, 2.6, 2.2]}}}, "in_rev-vdW-DF2": {"apart": {"HCOOH*": "O to 1 Ir", "H*": "H to 1 Ir", "COOH*": "O to 1 Ir; C to 1 Ir"}, "along_the_path": {"before": {"eV_against_the_top_on_the_structures_mesh": -0.56, "parting_C2–H3_Å": 1.1, "bonded": "O to 1 Ir"}, "top": {"eV_against_the_top_on_the_structures_mesh": 0.0, "parting_C2–H3_Å": 1.19, "bonded": "O to 1 Ir; C to 1 Ir; H to 1 Ir"}, "after": {"eV_against_the_top_on_the_structures_mesh": -0.99, "parting_C2–H3_Å": 2.62, "bonded": "O to 1 Ir; C to 1 Ir; H to 2 Ir"}}, "at_the_top": {"bonds_to_the_slab_Å": {"O1–Ir(s)": [2.13], "C2–Ir(s)": [2.23], "H3–Ir(s)": [1.9]}, "own_bonds_Å": {"O1–C2": 1.28, "C2–H3": 1.19, "C2–O4": 1.33, "O4–H5": 0.98}, "bader_charge_e": -0.07, "bader_charges_e": {"O1": -1.03, "C2": 1.3, "H3": 0.1, "O4": -1.05, "H5": 0.6}, "work_function_eV": {"the_layer_alone": 6.14, "with_it": 5.91}, "wavenumbers_cm-1": "244i 105 147 177 218 306 516 636 829 1033 1125 1279 1402 2048 3527", "to_the_nearest_spectators_Å": ["H5–F(l) 2.24", "H3–F(l) 2.25", "O1–F(l) 2.74"], "structure_Å": "O1 0.00 0.00 1.99; C2 -1.27 -0.13 2.02; H3 -1.98 0.81 1.81; O4 -1.84 -0.94 2.91; H5 -1.16 -1.55 3.27; Ir(s) 0.54 0.26 -0.06; Ir(s) -2.19 0.21 0.02; F(l) -1.00 -3.77 2.98; F(l) -3.73 1.34 3.13; F(l) 2.32 0.97 3.09"}}, "notes": ["Some of the clean face's values are from a cell of another width.", "In RPBE the reactant lies above the free molecule at this structure, so barriers and rates from that state mean little there."], "doubts": ["The barrier to getting through the layer from the gas has no estimate here, and may be what limits this step."], "run_times": ["a search for a fragment's layers with the learned potential PET-MAD (234 atoms): 5,997 s on 16 vCPUs (AMD EPYC).", "anneals by molecular dynamics, and relaxations with a learned potential, and not DFT (192 atoms): 169 s on one shared H100.", "relaxations with a learned potential, and not DFT (192 atoms): 3 s on one shared H100.", "rev-vdW-DF2 relaxation of a slab in our DFT code, 4 runs (192 atoms): 476 to 725 s each on 16 vCPUs (AMD EPYC).", "a run of our DFT code that needed more memory, 3 runs (192 to 197 atoms): 286 to 481 s each on 16 vCPUs (AMD EPYC).", "a run of our DFT code that needed more memory (192 atoms): 1,212 s on 32 vCPUs (AMD EPYC).", "rev-vdW-DF2 single point on a slab in our DFT code, with a search for lower electronic states (192 atoms): 1,584 s on 60 vCPUs (Intel Xeon).", "a search for a fragment's poses with the learned potential PET-MAD (155 atoms): 1,364 s on 16 vCPUs (AMD EPYC).", "a search for a step's saddles with the learned potential PET-MAD, 2 runs (155 to 197 atoms): 1,966 to 3,403 s each on 16 vCPUs (AMD EPYC, Intel Xeon).", "a search for a fragment's poses among spectators with the learned potential PET-MAD (197 atoms): 1,610 s on 16 vCPUs (Intel Xeon).", "rev-vdW-DF2 search for a saddle and its ends in our DFT code, with the learned potential PET-MAD choosing the steps (197 atoms): 3,483 s on 16 vCPUs (AMD EPYC).", "rev-vdW-DF2 single point on a slab in our DFT code, with a search for lower electronic states, 2 runs (192 to 197 atoms): 789 to 1,171 s each on 32 vCPUs (AMD EPYC).", "r²SCAN+rVV10 single point on a slab in our DFT code, with a search for lower electronic states, 2 runs (192 to 197 atoms): 1,039 to 1,202 s each on 16 vCPUs (AMD EPYC, Intel Xeon).", "optB88-vdW single point on a slab in our DFT code, with a search for lower electronic states, 2 runs (192 to 197 atoms): 357 to 629 s each on 16 vCPUs (AMD EPYC, Intel Xeon).", "RPBE single point on a slab in our DFT code, with a search for lower electronic states, 2 runs (192 to 197 atoms): 270 to 304 s each on 16 vCPUs (AMD EPYC, Intel Xeon).", "rev-vdW-DF2 single point on a slab in our DFT code, with a search for lower electronic states (192 atoms): 203 s on 16 vCPUs (AMD EPYC).", "rev-vdW-DF2 force constants of an adsorbate by finite differences in our DFT code (197 atoms): 1,932 s on 16 vCPUs (AMD EPYC)."]}